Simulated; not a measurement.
{"formula": "Ba3Fe2InO8", "space_group": "P-3m1", "property": "orbital make-up of the electronic states", "method": {"name": "r²SCAN+U (U = 2.5 eV on Fe), with Löwdin's projections of the states", "program": "our DFT code", "known_error": "In our tests on eleven compounds of Cr to Ni, VASP's U, which acts on other orbitals than our DFT code's, gave the d states 1 to 9 points more of the valence edge, in one made the lowest empty state another band's, and moved the d states' centre up by up to 0.4 eV and the anion's p down by up to 0.6 in the five where those were compared, while another choice of orbitals often changes a share by 10 to 60% of itself."}, "notes": ["Our DFT code projects the states on free atoms' orbitals, made orthogonal by Löwdin's method, and our own script averages over energy, so counts and shares are approximate.", "A shell's centre is the mean energy of the middle 80% of its filled states, over all its element's atoms, and its marks are the means around their 10% and 90% points. Its count includes its share of the bonds, so a formally empty shell has one too.", "What a shell has below the lowest energy that is counted, as in the 2s bands of N, O and F, is left out, so its count can be short.", "Energies are from the valence-band top, and states are counted down to −12 eV, or −17 for Ba 5p and In 5s. A shell may have gaps between its marks, so its centre is a mean and needn't be a level. Weight in a distant band can pull a mark far out, and the centre too.", "The U lowers the filled states of the shell that it acts on and raises the empty ones, so these figures depend on its size.", "The shares of the highest filled and the lowest empty state are means over any states that are degenerate with them. Those within 0.3 eV can differ, since a flatter band nearby can outweigh that state.", "The rest of the states lies in shells that aren't named, such as most elements' outer s, or in no orbital, as between the atoms. Most metals' empty p shells aren't projected on, so their neighbours' counts and shares take in part of that weight.", "The empty d shell of Ba is projected on for the shares, and not for the counts.", "The d shell of Ba is wide enough to take in part of the neighbours' states, so its weight in the filled states can be too high.", "These states are calculated without spin–orbit coupling, which would split Ba 5p and In 5p.", "The remaining notes are on the crystal's structure and ground state.", "In our tests on oxides, the gap in r²SCAN with a U missed measured ones by 0.5 eV on average, and was about as often too wide as too narrow.", "r²SCAN+U can choose the wrong magnetic order, or give one to a crystal that really has none."], "caution": "The crystal's structure or ground state is in some doubt; see the notes after the results.", "structure": {"cell": {"a": 5.861, "c": 7.47}, "sites": [["Ba", "1a", 0, 0, 0], ["Ba", "2d", "1/3", "2/3", 0.3448], ["Fe", "2d", "1/3", "2/3", 0.7815], ["In", "1b", 0, 0, 0.5], ["O", "2d", "1/3", "2/3", 0.0176], ["O", "6i", 0.1666, 0.8334, 0.6782]], "relaxed_in": "r²SCAN+U (U = 2.5 eV on Fe)", "starting_structure": "a calculated one from the Alexandria database"}, "values": {"filled_shells": {"Ba 5p": {"electrons_per_atom": 5.9, "centre_eV": -11.27, "lower_mark_eV": -11.7, "upper_mark_eV": -10.5}, "Fe 3d": {"electrons_per_atom": 5.8, "centre_eV": -4.99, "lower_mark_eV": -6.4, "upper_mark_eV": -1.2}, "In 5s": {"electrons_per_atom": 0.5, "centre_eV": -5.96, "lower_mark_eV": -6.8, "upper_mark_eV": -2.7}, "In 5p": {"electrons_per_atom": 0.7, "centre_eV": -4.12, "lower_mark_eV": -8.3, "upper_mark_eV": -1.4}, "O 2p": {"electrons_per_atom": 5.2, "centre_eV": -2.29, "lower_mark_eV": -5.0, "upper_mark_eV": -0.8}}, "shares_within_0.3_eV_of_the_valence_band_top_percent": {"O 2p": 72, "Fe 3d": 20, "Ba 5d": 2, "In 5p": 1, "the rest": 5}, "shares_within_0.3_eV_of_the_conduction_band_bottom_percent": {"O 2p": 75, "Fe 3d": 19, "Ba 5d": 2, "the rest": 4}, "shares_of_the_highest_filled_state_percent": {"O 2p": 73, "Fe 3d": 19, "Ba 5d": 2, "In 5p": 1, "the rest": 5}, "shares_of_the_lowest_empty_state_percent": {"O 2p": 74, "Fe 3d": 20, "Ba 5d": 1, "the rest": 5}}, "ground_state": {"method": "r²SCAN+U", "program": "our DFT code", "energy_above_hull_meV_per_atom": 74, "magnetic_order": "antiferromagnetic"}, "notes_on_the_results": {"notes": ["The highest energy at which Ba 5p holds most of the states is −10.90 eV, and the next band begins 4.00 eV above that.", "The remaining notes are on the crystal's structure and ground state.", "In its magnetic order, a distortion strains the crystal by up to 1.1% and shifts atoms by up to 0.07 Å, which is averaged out in the structure that is given.", "The electrons with a U may settle in several states, and this is the lowest that a search found in this cell."]}, "run_times": {"this_property": ["Our DFT code, r²SCAN+U single point with density of states, 2 runs (28 atoms, 120 k-points, 480-point k-mesh for the density of states, spin-polarised): 6.1 to 13 min each on 16 vCPUs (AMD EPYC).", "Of these, the runs added for the analysis of the shells (methods run: r²SCAN+U) used 98 vCPU-minutes.", "Of these, the runs added for the analysis of the band edges (methods run: r²SCAN+U) used 3.4 vCPU-hours.", "A calculation may also rest on runs that weren't added for it."]}}